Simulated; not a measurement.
{"formula": "TiRh", "space_group": "P4/mmm", "property": "optical response and colour of a metal", "method": {"name": "r²SCAN", "program": "dft", "known_error": "In our tests on 21 metals, its reflectance near 633 nm missed the measured one by 4 percentage points in the median, but by 19 to 28 in copper, TiN and AuAl₂, and in an earlier test by 38 in VN."}, "notes": ["The spectrum is that of independent particles, without local fields or spin–orbit coupling. The free electrons' damping isn't calculated, but taken as 0.1 eV. The transitions between bands are smeared by 0.1 eV, and their lifetimes, which would smooth peaks and dips, are left out.", "A reflectance is a flat surface's at normal incidence, and the colour is that of its mirror reflection in daylight. They and ε are means over polarisations. The film is free-standing and has that mean ε, and the sunlight is AM1.5G. The sphere is far smaller than the wavelength, and a value for a range is a mean over photon energy. The dip is the lowest clear local minimum from 390 to 750 nm, and its place is only rough.", "These are the figures of the magnetic order that is given, and can change much with that order. The plasma energy and colour can be far off if the moments are false.", "The lowest plasmon is taken as the first energy at which ε₁ rises through zero with an ε₂ under 2, or under 5 if that zero is sharp. The strongest peak of energy loss can lie far higher. Over 8 eV ε₁ often grazes zero, so the plasmon can be many eV wide, and another zero could have counted. Its energy hasn't been tested against measurement.", "The remaining notes are on the crystal's structure and ground state.", "A real form can lie above another if it is made at high pressure or temperature. DFT can also misrank two forms, as r²SCAN puts rutile above anatase, and hcp Co above bcc."], "caution": "The crystal's structure or ground state is in some doubt; see the notes after the results.", "values": {"unscreened_plasma_energy_of_free_electrons_eV": 5.44, "least_unscreened_plasma_energy_over_polarisations_eV": 4.88, "polarisation_of_plasmon_and_onset": "along c", "lowest_plasmon_eV": 11.86, "interband_onset_eV": null, "reflectance_percent": {"450 nm": 50, "550 nm": 47, "633 nm": 54, "650 nm": 55}, "permittivity_at_633_nm": {"ε1": -0.77, "ε2": 21}, "dip_in_reflectance": {"wavelength_nm": 530, "reflectance_percent": 46}, "interband_ε2": {"0.5 eV": 42, "0.75 eV": 32, "1 eV": 25, "1.25 eV": 30, "1.5 eV": 30, "2 eV": 20, "3 eV": 20, "5 eV": 12}, "plasmonic_quality_−ε1/ε2_at_633_nm": 0.04, "colour_CIELAB": {"L*": 75, "a*": 6, "b*": -1, "C*": 6}, "sunlight_absorbed_by_an_opaque_piece_percent": 41, "daylight_through_a_10_nm_film_percent": 25, "width_of_hyperbolic_range_eV": 0.0, "absorption_of_a_small_sphere_in_water_um2_per_um3": {"400 to 700 nm": 11, "700 to 1350 nm": 5.1}, "mean_interband_ε2_from_800_to_2500_nm": 32}, "structure": {"cell": {"a": 2.945, "c": 3.395}, "sites": [["Ti", "1a", 0, 0, 0], ["Rh", "1d", 0.5, 0.5, 0.5]], "relaxed_in": "r²SCAN", "starting_structure": "a calculated one from the Materials Project"}, "ground_state": {"method": "r²SCAN", "program": "dft", "energy_above_hull_meV_per_atom": 24, "magnetic_order": "antiferromagnetic", "kind_of_order_is_decided_in_this_method": false}, "notes_on_the_results": {"notes": ["The free electrons' plasma energy is 5.44 eV (4.9 across c and 6.4 along c). The plasmon is given for light polarised along c, where the crystal conducts best. That polarisation's ε₁ first rises through zero at 1.60 eV, but with an ε₂ of 14 that is too damped to count as a plasmon. The lowest zero that is sharp, or has little loss, is the plasmon at 11.86 eV.", "Up to 8 eV, the mean ε₂ of the transitions between bands has local peaks of 33 at 1.4 eV and 24 at 3.4 eV. For light polarised along c, the ε₂ of the transitions between bands is already over 1 at 0.3 eV, the lowest energy that is looked at, so no onset is given. A clear window, in which it stays under 1 just above the plasmon, is looked for only where the plasmon lies under 5 eV.", "At 633 nm, by axis, ε is −1.6 + 25i across c and 0.83 + 14i along c. Depending on the polarisation, it reflects 58% across c and 47% along c, a contrast of 11 points.", "Between 0.5 and 5 eV, a small sphere of it in water absorbs with its most prominent peak at 2.16 eV, where its cross-section for each volume is 13 μm² per μm³ and ε is 2.7 + 11i for the polarisation that absorbs most. By 5 eV that cross-section has risen further, to 38. The sphere's plasmon needs ε₁ near −3.5 and a small ε₂.", "From 1.61 eV to 2.12 eV, ε₁ is negative for one polarisation and positive for another, and that is the widest of several such stretches. But to count as hyperbolic it has to be larger in size than ε₂ in both, and no such range is 0.05 eV wide. Within that stretch it comes nearest at 2.00 eV, where ε is −1.5 + 24i across c and 0.84 + 14i along c.", "The remaining notes are on the crystal's structure and ground state.", "The crystal lies 24 meV per atom above another structure of this formula, one built by analogy with a form of ZrRh, in space group Cmcm.", "The magnetic order is undecided, since the lowest states are too close to rank with confidence. DFT often gives a metal weak moments that the real one lacks, so this one's may not be real."]}, "run_times": {"this_property": ["r²SCAN single point with independent-particle optics (4 atoms, 3,388 k-points, 39 empty bands, spin-polarised): 19 min on 4 vCPUs (AMD EPYC)."]}}